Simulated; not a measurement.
{"formula": "Ag2GeS3", "space_group": "Cmc2_1", "property": "relaxed structure and ground state", "method": {"name": "LAK", "program": "VASP 6.6.1", "in_general": "The crystal is relaxed with density functional theory in VASP, a plane-wave PAW code, using LAK, a meta-GGA functional, with spin. DFT starts from a learned potential's guess (PET-MAD or PET-OMat) where that lies near the starting structure, and from the starting structure too where the guess goes far. A few collinear magnetic orders are tried wherever a moment survives, and the relaxation keeps the starting symmetry unless such an order lowers it. All this is at 0 K, for perfectly ordered crystals, without zero-point energy, spin–orbit coupling, a Hubbard U or long-range dispersion forces. VASP gives the energies, forces and stresses, and our own optimiser moves the atoms and the cell, with the stress corrected for the finite cutoff."}, "values": {"volume_Å3_per_atom": 23.92, "density_g_per_cm3": 4.45, "formation_energy_eV_per_atom": -0.384, "band_gap_eV": 1.26, "least_direct_gap_eV": 1.45, "magnetic_order": "none"}, "structure": {"cell": {"a": 12.19, "b": 7.222, "c": 6.521}, "sites": [["Ag", "8b", 0.1605, 0.143, 0], ["Ge", "4a", 0, 0.3466, 0.4775], ["S", "4a", 0, 0.3606, 0.8394], ["S", "8b", 0.152, 0.2023, 0.3955]], "relaxed_in": "LAK", "starting_structure": "a calculated one from the Materials Project", "before_relaxation": {"space_group": "Cmc2_1", "cell": {"a": 11.824, "b": 7.03, "c": 6.446}, "sites": [["Ag", "8b", 0.1554, 0.1498, 0], ["Ge", "4a", 0, 0.3392, 0.4721], ["S", "4a", 0, 0.3598, 0.8358], ["S", "8b", 0.1563, 0.1938, 0.3896]]}}, "notes_on_the_results": {"notes": ["Relaxed Ag₂GeS₃: space group Cmc2_1, 12 atoms in the primitive cell, 23.92 Å³ per atom, 4.45 g/cm³", "Neighbours: Ag has 4 S at 2.59 to 2.72 Å [AgS₄ tetrahedron, angles 103 to 115°]. Ge has 4 S (2 at 2.19, 1 at 2.30 and 1 at 2.36 Å) [GeS₄ tetrahedron, angles 105 to 115°]. S1 has 2 Ge at 2.30 and 2.36 Å (116° apart) and 2 Ag at 2.72 Å. S2 has 1 Ge at 2.19 Å and 3 Ag (1 at 2.59, 1 at 2.62 and 1 at 2.63 Å). The shortest Ag–Ag distance is 3.86 Å, Ge–Ge 3.94 Å and Ag–Ge 3.96 Å.", "Formation energy: −0.384 eV per atom, from fcc Ag (space group Fm-3m), Ge (space group Fd-3m) and orthorhombic S₈ (space group Fddd).", "Magnetism: no moments survive from a start with parallel spins.", "Band gap (LAK): 1.26 eV, indirect, from a point near k = (1, 0.22, 0.04) to Γ. The least direct gap is 1.45 eV, at Γ. Here k is in the reciprocal axes of the conventional cell."]}, "run_times": {"this_calculation": ["VASP, LAK single point, 2 runs (12 atoms): 4.4 min (3×3×3 k-mesh, spin-polarised, light settings) and 5.1 min (72 k-points) on 4 vCPUs (AMD EPYC).", "The learned potential PET-OMat, finite-difference Hessian to precondition DFT's relaxation (12 atoms): 16 s on 4 vCPUs (AMD EPYC).", "VASP, LAK relaxation (12 atoms, 3×3×3 k-mesh, 7 steps): 5.5 min on 16 vCPUs (AMD EPYC).", "VASP, LAK single point with band energies (12 atoms, 36 k-points, bands at 72 k-points): 6.0 min on 16 vCPUs (Intel Xeon).", "Together these used 3.7 vCPU-hours."]}}